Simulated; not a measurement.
{"formula": "AcScTeO6", "space_group": "P312", "property": "refractive index and optical absorption", "method": {"name": "r²SCAN by independent particles, moved to HSE06's gap, without excitons, local fields, phonons or spin–orbit coupling", "program": "dft", "known_error": "In our tests on 54 crystals with direct gaps over 1.2 eV, it missed the refractive index measured below the gap by 3% on average, while Abbe numbers were about a quarter too high, and absorption near the edge was often only half the measured."}, "notes": ["If p, d or f levels of Te form a band edge, spin–orbit coupling mixes them, which can brighten a weak or forbidden transition, though not one that parity forbids, and can shrink the spread between polarisations.", "The remaining notes are on the crystal's structure and ground state.", "The gap in r²SCAN is typically 20 to 30% too narrow, by our tests."], "caution": "Some of these results are doubtful; see the notes after them.", "structure": {"cell": {"a": 5.372, "c": 5.314}, "sites": [["Sc", "1a", 0, 0, 0], ["Ac", "1d", "1/3", "2/3", 0.5], ["Te", "1e", "2/3", "1/3", 0], ["O", "6l", 0.3576, 0.0529, 0.7934]], "relaxed_in": "r²SCAN", "starting_structure": "a calculated one from the Alexandria database"}, "values": {"refractive_index_at_long_wavelengths": 1.86, "electronic_permittivity": 3.46, "refractive_index_at_589_nm": 1.89, "refractive_index_at_589_nm_by_polarisation": {"across c": 1.9, "along c": 1.86}, "birefringence_at_long_wavelengths": 0.043, "birefringence_at_589_nm": 0.047, "abbe_number": 45, "onset_of_direct_absorption_at_1_per_μm_eV": 5.42, "onset_above_band_gap_eV": 0.64, "onset_of_direct_absorption_at_10_per_μm_eV": 5.88, "direct_absorption_at_589_nm_per_μm": 0, "efficiency_of_an_ideal_solar_cell_0.5_μm_thick_by_direct_absorption_percent": 0.0}, "ground_state": {"method": "r²SCAN", "program": "dft", "energy_above_hull_meV_per_atom": 0, "magnetic_order": "none"}, "notes_on_the_results": {"notes": ["Every transition is moved up by 1.13 eV, which makes the least direct gap 4.79 eV, as in HSE06. That is also its band gap.", "The transition across r²SCAN's least direct gap, at Γ, is weak: its Kane energy 2|p|²/m is 0.08 eV, as a mean over polarisations (0.00 across c and 0.25 along c). The first transition at that point whose mean Kane energy is 1 eV or more lies 0.98 eV higher.", "Direct absorption that is under 1 per μm, but can still matter in a thick piece, begins at the least direct gap of 4.79 eV.", "Some polarisation reaches 1 per μm at 5.38 eV, and at 5.49 eV all of them do, a spread of 0.11 eV. By axis, it is first reached at 5.49 eV across c and 5.38 eV along c.", "Up to 12 eV, the mean ε₂, smoothed by 0.1 eV, has peaks of 2.2 at 6.5 eV and 7.6 at 10.3 eV.", "Spin–orbit coupling, which is left out, narrows the least direct gap by 0.07 eV, and may move the onsets by as much.", "The onsets share the error of HSE06's gap. In our tests on crystals other than halides to which it gave 4 to 6 eV, HSE06 missed 14 measured band gaps by 0.4 eV on average, nearly always too narrow, and 28 edges of absorption by as much, either way."]}, "run_times": {"this_property": ["HSE06 single point with band energies (9 atoms, 4×4×4 k-mesh, bands at 1 k-point): 11 s on 16 vCPUs (AMD EPYC).", "r²SCAN single point with independent-particle optics, 2 runs (9 atoms, 150 k-points): 11 s (1 k-point for the optics, 34 empty bands) and 7.4 min (46 empty bands, k·p interpolation between the k-points) on 4 vCPUs.", "Together these used 33 vCPU-minutes."]}}